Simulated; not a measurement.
{"formula": "TaCr2Pt8", "space_group": "Immm", "property": "altermagnetism and spin splitting", "method": {"name": "r²SCAN", "program": "dft", "known_error": "Its classing of a given order agreed with a second analysis for all 137 antiferromagnets in our tests, so it is as sure as the calculated order and structure."}, "notes": ["In the calculated order, spins are opposed in all of the Cr–Cr pairs at 3.81 Å and in none at 3.86 Å. The real crystal's pattern can be another.", "The values leave out spin–orbit coupling.", "The remaining notes are on the crystal's structure and ground state.", "r²SCAN puts the magnetic metals Cr, Fe and Co too low in energy beside many of their compounds, so one that has been made can seem unstable, most of all where that element is among its competing phases.", "r²SCAN can give a metal moments that are too large, or that the real one lacks, and can choose the wrong order."], "values": {"is_altermagnet": false, "largest_spin_moment_within_a_sphere_μB": 2.99}, "structure": {"cell": {"a": 3.862, "b": 7.692, "c": 11.73}, "sites": [["Ta", "2a", 0, 0, 0], ["Cr", "4i", 0, 0, 0.3376], ["Pt", "4h", 0, 0.2336, 0.5], ["Pt", "4j", 0.5, 0, 0.1628], ["Pt", "8l", 0, 0.2574, 0.1651]], "relaxed_in": "r²SCAN", "starting_structure": "a calculated one from the Alexandria database"}, "ground_state": {"method": "r²SCAN", "program": "dft", "energy_above_hull_meV_per_atom": 92, "magnetic_order": "antiferromagnetic"}, "notes_on_the_results": {"notes": ["It isn't an altermagnet, since a translation takes one spin's atoms to the other's, which makes the two spins' bands the same at every k-point. None of the orders that were searched is one."]}}